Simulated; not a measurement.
{"formula": "Ti2FeAs", "space_group": "P2_1/m", "property": "electric field gradients and quadrupole couplings", "method": {"name": "r²SCAN", "program": "dft", "known_error": "In our tests on 74 crystals, none a known magnet or with a U, 83 quadrupole couplings lay typically 10% from the measured ones, but small ones can be far off, and in four salts with nearly degenerate d orbitals Fe's Mössbauer splittings were mostly 1.6 to 3 times too large."}, "notes": ["The gradients are for atoms at rest. Vzz is the tensor's principal value of largest size. A coupling is the size of eQVzz/h, for the isotope's tabulated quadrupole moment Q (Stone, IAEA, INDC(NDS)-0833, 2021). A site's number counts its element's sites in the structure's order.", "The gradients are those of the magnetic state, whose order, uneven filling of the orbitals or slight distortion can give a site a gradient or an asymmetry that the structure's symmetry forbids. Where it makes a site's atoms differ, the largest is given. An NQR line leaves out the hyperfine field of that order, which would split it.", "The remaining notes are on the crystal's structure and ground state.", "r²SCAN puts the magnetic metals Cr, Fe and Co too low in energy beside many of their compounds, so one that has been made can seem unstable, most of all where that element is among its competing phases.", "r²SCAN can give a metal moments that are too large, or that the real one lacks, and can choose the wrong order."], "caution": "Some of these results are doubtful; see the notes after them.", "values": {"sites": {"Ti1": {"Vzz_1e21_V_per_m2": 1.56, "asymmetry": 0.35, "isotope": "49Ti", "quadrupole_coupling_size_MHz": 9.29, "highest_NQR_line_MHz": 1.97}, "Ti2": {"Vzz_1e21_V_per_m2": -1.94, "asymmetry": 0.12, "isotope": "49Ti", "quadrupole_coupling_size_MHz": 11.6, "highest_NQR_line_MHz": 2.48}, "Fe": {"Vzz_1e21_V_per_m2": -3.09, "asymmetry": 0.38}, "As": {"Vzz_1e21_V_per_m2": 4.2, "asymmetry": 0.22, "Vzz_axis": "at 90° to its shortest bond (to Fe)", "isotope": "75As", "quadrupole_coupling_size_MHz": 31.6, "highest_NQR_line_MHz": 15.9}}}, "structure": {"cell": {"a": 5.072, "b": 3.607, "c": 7.088, "beta": 110.5}, "sites": [["Ti", "2e", 0.1944, 0.25, 0.4162], ["Ti", "2e", 0.7414, 0.25, 0.9371], ["Fe", "2e", 0.1096, 0.25, 0.7852], ["As", "2e", 0.6213, 0.25, 0.2875]], "relaxed_in": "r²SCAN", "starting_structure": "a guess, made by putting other elements into a structure that a learned potential had relaxed, and scaling its cell"}, "ground_state": {"method": "r²SCAN", "program": "dft", "energy_above_hull_meV_per_atom": 185, "magnetic_order": "antiferromagnetic"}, "notes_on_the_results": {"notes": ["By Löwdin's projections, As's p orbital along the axis of Vzz holds 1.34 electrons, and the two across it 1.36 each on average. These counts move charge from anions to cations, so they compare only between sites with like neighbours, and to about 0.03 electron. In our tests an imbalance of under 0.2 electron followed the gradient poorly.", "At Ti1, Ti2 and Fe, a coarser mesh of k-points may change the gradient by up to a quarter, or by 0.04 × 10²¹ V/m² where it is small."]}, "run_times": {"this_property": ["r²SCAN single point with electric field gradients, 2 runs (16 atoms, spin-polarised): 58 s (360 k-points) and 98 s (756 k-points) on 16 vCPUs (AMD EPYC).", "r²SCAN single point (16 atoms, 378 k-points, spin-polarised): 75 s on 16 vCPUs (AMD EPYC).", "Together these used 62 vCPU-minutes."]}}